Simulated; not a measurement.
{"formula": "C8H17N3O5", "space_group": "P2_1", "property": "effective masses", "method": {"name": "r²SCAN+rVV10 without spin–orbit coupling or phonons, as the bare bands' conductivity masses, averaged over each edge's carriers at 300 K", "program": "The DFT code and BoltzTraP2 26.3.1"}, "notes": ["A carrier's mass is the harmonic mean over directions.", "The distance to the next band is the least at one k-point, among the states within 0.1 eV of the edge.", "A density-of-states mass gives the effective density of states at 300 K, and can lie under the conductivity mass where a band isn't parabolic.", "Values are capped at 50 mₑ. A heavier mass is only rough, and the interpolation's noise can make it far too light.", "Coordinates of k are in the reciprocal axes of the conventional cell.", "The remaining notes are on the crystal's structure and ground state.", "In a crystal of molecules, the gap in r²SCAN+rVV10 was typically 35 to 45% narrower than by G₀W₀ in our tests."], "caution": "Some of these results are doubtful; see the notes after them.", "structure": {"cell": {"a": 10.041, "b": 4.69, "c": 11.891, "beta": 102.26}, "sites": [["C", "2a", 0.1153, 0, 0.1369], ["C", "2a", 0.1963, 0.1177, 0.8124], ["C", "2a", 0.2378, 0.8319, 0.2035], ["C", "2a", 0.261, 0.0106, 0.3977], ["C", "2a", 0.2901, 0.901, 0.7754], ["C", "2a", 0.3334, 0.2131, 0.4914], ["C", "2a", 0.3333, 0.7517, 0.1244], ["C", "2a", 0.3509, 0.9666, 0.6712], ["H", "2a", -0.0041, 0.5429, 0.5797], ["H", "2a", 0.0479, 0.0579, 0.1941], ["H", "2a", 0.0582, 0.8696, 0.0671], ["H", "2a", 0.1066, 0.6984, 0.5254], ["H", "2a", 0.1094, 0.1629, 0.7426], ["H", "2a", 0.1497, 0.1939, 0.1006], ["H", "2a", 0.1568, 0.0316, 0.8842], ["H", "2a", 0.2013, 0.6329, 0.2345], ["H", "2a", 0.2119, 0.2888, 0.6122], ["H", "2a", 0.2331, 0.7044, 0.7513], ["H", "2a", 0.2494, 0.3155, 0.8417], ["H", "2a", 0.3058, 0.4306, 0.4625], ["H", "2a", 0.3662, 0.747, 0.9411], ["H", "2a", 0.4003, 0.0886, 0.2991], ["H", "2a", 0.4435, 0.1929, 0.5025], ["H", "2a", 0.4615, 0.0144, 0.896], ["H", "2a", 0.4671, 0.6769, 0.8491], ["O", "2a", 0.0929, 0.5831, 0.5901], ["O", "2a", 0.157, 0.8768, 0.4084], ["O", "2a", 0.2837, 0.6009, 0.0385], ["O", "2a", 0.4475, 0.8218, 0.6539], ["O", "2a", 0.4549, 0.8407, 0.1475], ["N", "2a", 0.2917, 0.1677, 0.5986], ["N", "2a", 0.3103, 0.9915, 0.3029], ["N", "2a", 0.4046, 0.8319, 0.8727]], "relaxed_in": "r²SCAN+rVV10", "starting_structure": "a measured one from the Crystallography Open Database"}, "values": {"electron_mass_mₑ": 7.3, "electron_masses_by_direction_mₑ": {"at 7° from [101]": 5.2, "along b": 6.3, "at 17° from [10−1]": 17}, "electron_density_of_states_mass_mₑ": 6.6, "effective_density_of_conduction_states_at_300_K_per_cm3": 4.3e+20, "conduction_bottom_at": "near k = (0.2, 0, 0.2)", "distance_to_the_next_conduction_band_eV": 0.04, "hole_mass_mₑ": 25, "hole_masses_by_direction_mₑ": {"along c": 12, "along b": 31, "normal to the bc plane": "over 50"}, "hole_density_of_states_mass_mₑ": 17, "effective_density_of_valence_states_at_300_K_per_cm3": 1.8e+21, "valence_top_at": "near k = (0, 0.41, 0.5)", "distance_to_the_next_valence_band_eV": 0.0}, "ground_state": {"method": "r²SCAN+rVV10", "program": "dft", "energy_above_hull_meV_per_atom": 105, "magnetic_order": "none"}, "notes_on_the_results": {"notes": ["Holes, whose edge lies at a point near k = (0, 0.41, 0.5): 12.3 mₑ along c, 31.3 along b and 130 normal to the bc plane, with a harmonic mean of 24.8. Their density-of-states mass, with all bands and valleys, is 17.2 mₑ. At the edge's own wavevector, the next band lies 0.02 eV lower. Among the states within 0.1 eV of the edge, that vertical distance falls to zero.", "HSE06 puts the valence top at zone-boundary point k = (0, 0.5, 0.5), so the holes' masses may differ from these."], "on_the_method": {"known_error": "We have no test on crystals of molecules or on bands as narrow as its electrons' and holes', whose masses depend strongly on the functional, and whose real carriers often hop as small polarons."}}, "run_times": {"this_property": ["r²SCAN+rVV10 single point with band energies, 6 runs (66 atoms, 18 k-points): from 10 s (bands at 2 k-points) to 1.8 min (bands at 320 k-points) on 16 vCPUs, summing to 5.8 min.", "BoltzTraP2, band interpolation and Boltzmann transport (66 atoms, 11 bands, 325 irreducible k-points): 4 s on 4 vCPUs (Intel Xeon).", "Together these used 92 vCPU-minutes."]}}